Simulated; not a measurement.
{"formula": "GdCoH6", "space_group": "R-3m", "property": "band gap", "method": {"name": "HSE06, without phonons or spin–orbit coupling", "program": "dft", "known_error": "In our tests on eight compounds of Cr, Fe, Co or Ni without moments, HSE06's gap was always wider than the measured one, by 0.5 to 2.3 eV, about as much as it lay above plain r²SCAN's."}, "notes": ["Whether the gap is direct is judged in the zone of the magnetic cell, which is twice as large as the crystal's primitive cell and folds its bands.", "If this gap lies between the filled and the empty d levels of Co, HSE06 may overstate it, since in pyrite it sets such levels over 1 eV farther apart than GW does (Zhang and Jiang, 2021, Front. Chem. 9, 747972).", "HSE06 with spin–orbit coupling isn't set up here for magnets.", "The remaining notes are on the crystal's structure and ground state.", "r²SCAN can choose the wrong magnetic order, or give one to a crystal that really has none."], "structure": {"cell": {"a": 4.337, "c": 11.093}, "sites": [["Gd", "3a", 0, 0, 0], ["Co", "3b", 0, 0, 0.5], ["H", "18h", 0.1661, 0.8339, 0.2415]], "relaxed_in": "r²SCAN", "starting_structure": "a guess, made by putting other elements into another crystal's structure, and relaxing or resizing it with learned potentials"}, "values": {"band_gap_eV": 2.59, "gap_type": "indirect", "least_direct_gap_eV": 3.61, "band_gap_with_spin_orbit_eV": null}, "ground_state": {"method": "r²SCAN", "program": "dft", "energy_above_hull_meV_per_atom": 0, "band_gap_eV": 2.02, "magnetic_order": "antiferromagnetic"}, "run_times": {"this_property": ["HSE06 single point with band energies (16 atoms, 64 k-points, bands at 7 k-points, spin-polarised): 65 s on 16 vCPUs (Intel Xeon)."]}}